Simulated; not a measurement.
{"formula": "BaMn2As2", "space_group": "I4/mmm", "property": "a magnetic insulator's quasiparticle gap, and each spin's band edges", "method": {"name": "spin-polarised G₀W₀, starting from the crystal as relaxed in r²SCAN", "program": "VASP 6.6.1; our DFT code", "settings": {"start": "r²SCAN"}, "as_run": ["G₀W₀ from r²SCAN, by VASP, on its structure and magnetic order from r²SCAN, with the screening's full dependence on frequency and without spin–orbit coupling or phonons.", "The shifts are those of like states in self-consistent r²SCAN+U, at the edges' k-points and others near them in energy. That run has a U of 4 eV, starts from the collinear filling of the d orbitals, and tries no other."], "by_quantity": ["band gap, least direct gap: G₀W₀ from r²SCAN", "band gap: G₀W₀ from r²SCAN with spin–orbit coupling"], "spin_orbit_shift_from": {"band gap": "r²SCAN+U"}, "in_general": "One step of many-body perturbation theory corrects each spin's band edges, in the ground state's magnetic order. Multiplets and phonons are left out, as is spin–orbit coupling unless named. Against 15 magnets' measured, mostly optical gaps, G₀W₀ from r²SCAN missed by 0.35 eV on average. From HSE06 it was near for Mn²⁺, and otherwise 0.8–1.8 eV too wide. In one more, nearly gapless in r²SCAN, both were far too narrow. VASP calculates every self-energy. Our own scripts extrapolate its results in mesh and basis, carry the basis's effect from state to state by a fit, interpolate between k-points, and add spin–orbit shifts from r²SCAN+U, or else PBEsol+U.", "caveats": ["In tests on several magnets, a second GW code with other pseudopotentials gave gaps up to 0.6 eV wider or narrower, which the stated numerical error doesn't cover."]}, "values": {"band_gap_by_G₀W₀_from_r²SCAN_in_eV": 0.69, "least_direct_gap_within_one_spin_by_G₀W₀_from_r²SCAN_in_eV": 0.92, "splitting_of_the_conduction_edge_between_the_spins_by_G₀W₀_from_r²SCAN_in_eV": 0, "splitting_of_the_valence_edge_between_the_spins_by_G₀W₀_from_r²SCAN_in_eV": 0, "edges_in_opposite_spins_by_G₀W₀_from_r²SCAN": false, "band_gap_of_the_r²SCAN_run_from_which_G₀W₀_starts_in_eV": 0.59, "margin_from_the_conduction_edge_up_to_the_lowest_empty_d_level_by_G₀W₀_from_r²SCAN_in_eV": 0, "band_gap_by_G₀W₀_from_r²SCAN_with_spin–orbit_coupling_in_eV": 0.64, "splitting_of_the_conduction_edge_between_the_spins_by_G₀W₀_from_r²SCAN_with_spin–orbit_coupling_in_eV": 0, "margin_from_the_conduction_edge_up_to_the_lowest_empty_d_level_by_G₀W₀_from_r²SCAN_with_spin–orbit_coupling_in_eV": 0}, "structure": {"cell": {"a": 4.162, "c": 13.491}, "sites": [["Ba", "2a", 0, 0, 0], ["Mn", "4d", 0, 0.5, 0.25], ["As", "4e", 0, 0, 0.3593]], "relaxed_in": "r²SCAN", "starting_structure": "a calculated one from the Materials Project"}, "notes_on_the_results": {"notes": ["G₀W₀ from r²SCAN, by VASP, on its structure and magnetic order from r²SCAN, with the screening's full dependence on frequency and without spin–orbit coupling or phonons.", "Band gap by G₀W₀: 0.69 eV, indirect, from Γ to a point near k = (0, 0, 0.67). The least direct gap is 0.92 eV, at Γ. Here k is in the reciprocal axes of the conventional cell.", "By their charge within the atoms' spheres, the states at the top are 53% Mn d and 16% As p, and those at the bottom 25% Mn d. At the bottom, most of the charge lies between the spheres. In these runs r²SCAN's own gap is 0.59 eV. The electrons' permittivity ε∞, in the RPA on r²SCAN's orbitals, is 11.9 on the finest mesh, and 14.7 on the one before. The quasiparticles' weights Z are 0.70 at the top and 0.74 at the bottom.", "Convergence: meshes of 16, 27 and 75 k-points, with the screening and the empty bands cut off at 100 eV, put the two edge states 0.59 eV apart. Extrapolating the mesh changes that by +0.02 eV, and extrapolating the basis by +0.08 eV. These steps are numerical, and only their sum is G₀W₀'s gap. The basis's effect was found on a coarse mesh, with cutoffs of up to 400 eV, and carried to these states by a fit on their orbitals. The gap's numerical error is about ±0.07 eV, mostly from the basis.", "With spin–orbit coupling and the spins along c, the gap is 0.64 eV. The shifts are those of like states in self-consistent r²SCAN+U, at the edges' k-points and others near them in energy. That run has a U of 4 eV, starts from the collinear filling of the d orbitals, and tries no other."], "on_the_method": {"caveats": ["The gap's numerical error is about ±0.07 eV, mostly from the basis."], "uncertainty_of_the_calculation": {"band gap": "0.07 eV"}}}, "run_times": {"this_calculation": ["Our DFT code, r²SCAN single point with band energies (5 atoms, 400 k-points, bands at 16 k-points, spin-polarised): 14 s on 4 vCPUs (AMD EPYC)."]}}